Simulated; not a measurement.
{"formula": "Ag4ZnF6", "space_group": "P4/mnc", "property": "Bader charges", "method": {"name": "r²SCAN, with Bader's analysis of the density", "program": "our DFT code", "known_error": "In our tests on over 100 crystals, our DFT code's and VASP's mean charges of an element differed by 0.01 e in the median, and by about 0.3 e at most, in perchlorates, where our DFT code's match a calculation with all the electrons."}, "notes": ["A Bader charge is not an oxidation state: in a salt it's usually smaller, and in an alloy it also counts how the atoms share the space.", "Our own script averages the atoms' charges, and gives any maximum of the density on a bond between two like atoms of a non-metal or metalloid to those atoms.", "The remaining notes are on the crystal's structure and ground state.", "r²SCAN puts Cu's and Ag's filled d levels too high, so such a compound's gap is typically 1 to 2 eV too narrow, and can close."], "values": {"mean_charges_e": {"Ag": 0.77, "Zn": 1.45, "F": -0.75}, "mean_basin_volumes_Å3": {"Ag": 17.6, "Zn": 7.9, "F": 12.3}}, "structure": {"cell": {"a": 6.556, "c": 7.083}, "sites": [["Ag", "8g", 0.1509, 0.6509, 0.25], ["Zn", "2a", 0, 0, 0], ["F", "4e", 0, 0, 0.2787], ["F", "8h", 0.1049, 0.2964, 0]], "relaxed_in": "r²SCAN", "starting_structure": "a calculated one from the Alexandria database"}, "ground_state": {"method": "r²SCAN", "program": "our DFT code", "energy_above_hull_meV_per_atom": 54, "magnetic_order": "none"}, "run_times": {"this_property": ["Our DFT code, r²SCAN single point with Bader charges (22 atoms, 128 k-points): 29 s on 4 vCPUs (Intel Xeon)."]}}